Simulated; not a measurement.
{"material": "amorphous Ga₀.₉Al₀.₁O₁.₅ on Si", "family": "amorphous insulators on silicon, germanium and other cubic channels", "design": {"channel": "Si", "host": "Ga", "guest": "Al", "share": 0.1, "nitrogen": 0}, "what": "one periodic stack of amorphous Ga₀.₉Al₀.₁O₁.₅ and Si(001), with two interfaces", "formula": "Al5Ga49O97Si88", "method": "A stack is periodic, with two abrupt interfaces on Si(001), and has no native oxide, interlayer, hydrogen or fixed charge. The insulator has just enough extra anions to take the electrons of the faces' cut bonds. The insulator was melted and quenched between the faces by the learned potential PET-MAD, with every mass set to 25 u, under restraints that keep the channel whole, its back bonds free of anions, the anions apart and the film unpolarised. Then r²SCAN relaxed it for up to about eight steps at one k-point, with the channel's inner planes held, and lined up the two sides by the potentials at their atoms. The insulator's edges are medians over 6 cells of the glass alone, which PET-MAD quenched and r²SCAN relaxed. They are from PBE0 with 1/ε∞ of exact exchange, in one snapshot of PET-MAD's zero-point and 300 K vibrations. The channel's edges are HSE06's at r²SCAN's lattice, with the valence edge raised as spin–orbit coupling raises r²SCAN's. The code is our DFT code, but for the channel's lattice and spin–orbit shift and the glass's ε∞, which are VASP's.", "check_against_measurements": {"summary": "This method failed its check, against internal photoemission from one group on 12 channels and photoemission from seven groups on silicon. Between channels, a change in the insulator's conduction edge over the channel's valence edge was 0.68 eV off (root mean square), where 0.5 was allowed and predicting no change gives 0.70. A change of insulator was 0.69 eV off for electrons, against 0.64, and 0.87 for holes, against 0.92. Without silica, both were about twice as far off as predicting no change. Against internal photoemission, the conduction edges of insulators other than silica lay 0.5 eV too low on silicon, on average, and 0.5 eV too high on germanium. Barriers for holes were 0.7 eV too high on average, and Al₂O₃'s and HfO₂'s on silicon 0.9 to 2.3 eV too high. Nine of the alloy channels weren't compared, SiGe among them. The channel's gap, which the barrier for electrons subtracts, is unchecked, as are the density, the permittivity and the bonds.", "properties": {}}, "caveats": ["The potential feels no long-range field, and it sets where the ions near the interface end up, and so the interface's dipole. Melting eight pairs again in r²SCAN moved their mean barriers by up to 0.7 eV, and the standard errors leave that out.", "A stack has a gap if r²SCAN gives it over 0.3 eV at its one k-point. The others are averaged in, and the mean is unsound if they are the majority.", "By our own rule, a cell is partly crystallised if its cations' strongest Bragg peak is over half a perfect crystal's. Glassy ones have 0.15 to 0.4 of it, and some lie between.", "The hybrid's gaps of these glasses can miss those of real films by about 2 eV either way. Silica's is 9.9 eV against a measured 8.9 (Afanas'ev and Stesmans, 2000)."], "this_stack": {"electron_barrier_ev": null, "hole_barrier_ev": null, "r2scan_gap_at_one_k_point_ev": 0.048}, "mean_of_all_stacks": {"electron_barrier_ev": null, "hole_barrier_ev": null, "percent_with_a_gap": 0.0}, "partly_crystallised": false, "strongest_bragg_peak_of_the_cations": 0.244, "mean_atom_of_the_channel_faces": {"bonds_to_insulator_anions": 2.0, "bonds_to_insulator_cations": 0.0, "bonds_along_the_face": 0.0, "share_with_under_four_bonds": 0.0}, "largest_force_left_ev_angstrom": 0.05, "quench_ps": 14.1, "structure_from_learned_potential": {"lattice_angstrom": [[10.88, 0.0, 0.0], [0.0, 10.88, 0.0], [0.0, 0.0, 31.609]], "sites_fractional": [["Si", 0.9734, 0.9833, 0.4268], ["Si", 0.2794, 0.2679, 0.4304], ["Si", 0.037, 0.5125, 0.4311], ["Si", 0.2388, 0.7261, 0.4366], ["Si", 0.5352, 0.0058, 0.4338], ["Si", 0.7221, 0.2332, 0.4332], ["Si", 0.4741, 0.4864, 0.4322], ["Si", 0.7855, 0.7576, 0.4325], ["Si", 0.1373, 0.3732, 0.3861], ["Si", 0.3858, 0.1172, 0.3905], ["Si", 0.1298, 0.8724, 0.391], ["Si", 0.3721, 0.6261, 0.3876], ["Si", 0.621, 0.378, 0.3895], ["Si", 0.8689, 0.1317, 0.3875], ["Si", 0.6363, 0.8659, 0.3891], ["Si", 0.8882, 0.6181, 0.3883], ["Si", 0.0013, 0.2522, 0.3453], ["Si", 0.2524, 0.9997, 0.3468], ["Si", 0.0044, 0.7512, 0.345], ["Si", 0.2527, 0.5023, 0.343], ["Si", 0.5006, 0.2493, 0.3453], ["Si", 0.7498, 0.9998, 0.3443], ["Si", 0.5015, 0.7505, 0.3458], ["Si", 0.7516, 0.4997, 0.3462], ["Si", 0.125, 0.125, 0.3012], ["Si", 0.375, 0.375, 0.3012], ["Si", 0.125, 0.625, 0.3012], ["Si", 0.375, 0.875, 0.3012], ["Si", 0.625, 0.125, 0.3012], ["Si", 0.875, 0.375, 0.3012], ["Si", 0.625, 0.625, 0.3012], ["Si", 0.875, 0.875, 0.3012], ["Si", 0.0, 0.0, 0.2581], ["Si", 0.25, 0.25, 0.2581], ["Si", 0.0, 0.5, 0.2581], ["Si", 0.25, 0.75, 0.2581], ["Si", 0.5, 0.0, 0.2581], ["Si", 0.75, 0.25, 0.2581], ["Si", 0.5, 0.5, 0.2581], ["Si", 0.75, 0.75, 0.2581], ["Si", 0.125, 0.375, 0.2151], ["Si", 0.375, 0.125, 0.2151], ["Si", 0.125, 0.875, 0.2151], ["Si", 0.375, 0.625, 0.2151], ["Si", 0.625, 0.375, 0.2151], ["Si", 0.875, 0.125, 0.2151], ["Si", 0.625, 0.875, 0.2151], ["Si", 0.875, 0.625, 0.2151], ["Si", 0.0, 0.25, 0.1721], ["Si", 0.25, 0.0, 0.1721], ["Si", 0.0, 0.75, 0.1721], ["Si", 0.25, 0.5, 0.1721], ["Si", 0.5, 0.25, 0.1721], ["Si", 0.75, 0.0, 0.1721], ["Si", 0.5, 0.75, 0.1721], ["Si", 0.75, 0.5, 0.1721], ["Si", 0.125, 0.125, 0.1291], ["Si", 0.375, 0.375, 0.1291], ["Si", 0.125, 0.625, 0.1291], ["Si", 0.375, 0.875, 0.1291], ["Si", 0.625, 0.125, 0.1291], ["Si", 0.875, 0.375, 0.1291], ["Si", 0.625, 0.625, 0.1291], ["Si", 0.875, 0.875, 0.1291], ["Si", 0.0061, 0.996, 0.085], ["Si", 0.2486, 0.2508, 0.0839], ["Si", 0.9979, 0.5033, 0.0837], ["Si", 0.2496, 0.7463, 0.0859], ["Si", 0.4998, 0.0061, 0.0857], ["Si", 0.75, 0.247, 0.0844], ["Si", 0.5063, 0.4973, 0.0851], ["Si", 0.7487, 0.748, 0.0848], ["Si", 0.1282, 0.3824, 0.0398], ["Si", 0.3762, 0.1268, 0.0399], ["Si", 0.1227, 0.8616, 0.0405], ["Si", 0.3847, 0.6296, 0.0442], ["Si", 0.6233, 0.3677, 0.039], ["Si", 0.8831, 0.1236, 0.0424], ["Si", 0.6293, 0.8842, 0.044], ["Si", 0.8667, 0.622, 0.0382], ["Si", 0.9838, 0.2696, 0.9987], ["Si", 0.2686, 0.9741, 0.0017], ["Si", 0.9702, 0.7643, 0.9935], ["Si", 0.2782, 0.4949, 0.9996], ["Si", 0.474, 0.274, 0.9924], ["Si", 0.7748, 0.9838, 0.9995], ["Si", 0.4868, 0.7805, 0.002], ["Si", 0.7647, 0.47, 0.9944], ["O", 0.6036, 0.7675, 0.8664], ["O", 0.9681, 0.179, 0.6324], ["O", 0.3305, 0.7016, 0.762], ["O", 0.3817, 0.747, 0.6395], ["Al", 0.4223, 0.84, 0.5113], ["Ga", 0.9403, 0.3215, 0.7617], ["Al", 0.4017, 0.0885, 0.5771], ["O", 0.5802, 0.9068, 0.6216], ["O", 0.831, 0.4399, 0.649], ["O", 0.5444, 0.5878, 0.7949], ["Ga", 0.8444, 0.2675, 0.6604], ["Ga", 0.188, 0.1214, 0.7487], ["O", 0.7069, 0.5383, 0.7227], ["Ga", 0.7358, 0.0841, 0.9045], ["O", 0.7737, 0.0863, 0.7738], ["O", 0.7588, 0.6954, 0.4779], ["O", 0.7968, 0.2578, 0.8984], ["O", 0.3106, 0.1177, 0.8932], ["Ga", 0.7186, 0.4943, 0.6058], ["Ga", 0.4796, 0.8893, 0.8698], ["O", 0.6512, 0.6303, 0.6339], ["O", 0.3178, 0.0176, 0.622], ["Ga", 0.1134, 0.8306, 0.7422], ["Ga", 0.5586, 0.2283, 0.6509], ["Ga", 0.3475, 0.7004, 0.6982], ["O", 0.951, 0.7117, 0.6108], ["O", 0.7168, 0.056, 0.9603], ["Ga", 0.314, 0.1468, 0.6694], ["O", 0.9908, 0.9183, 0.8043], ["O", 0.1088, 0.0153, 0.8742], ["O", 0.7626, 0.2967, 0.4781], ["O", 0.9811, 0.9354, 0.7176], ["O", 0.8903, 0.0205, 0.562], ["O", 0.9561, 0.7605, 0.8614], ["O", 0.5838, 0.3998, 0.625], ["Ga", 0.3806, 0.8651, 0.7708], ["O", 0.5042, 0.9332, 0.4764], ["O", 0.9839, 0.4283, 0.4688], ["O", 0.9677, 0.46, 0.7246], ["O", 0.0075, 0.704, 0.9488], ["O", 0.8781, 0.3707, 0.984], ["O", 0.1473, 0.5737, 0.8773], ["Ga", 0.4252, 0.2293, 0.7857], ["Ga", 0.2174, 0.9198, 0.5819], ["Ga", 0.4342, 0.3437, 0.5855], ["O", 0.6054, 0.3171, 0.7001], ["O", 0.189, 0.036, 0.965], ["Ga", 0.7426, 0.4246, 0.898], ["O", 0.2358, 0.5731, 0.9591], ["Ga", 0.8336, 0.8344, 0.7078], ["Ga", 0.6103, 0.7558, 0.5948], ["O", 0.2414, 0.4891, 0.7379], ["O", 0.2203, 0.7524, 0.5647], ["Ga", 0.0007, 0.9638, 0.5196], ["O", 0.0074, 0.0476, 0.4715], ["O", 0.222, 0.9476, 0.7611], ["O", 0.6283, 0.1207, 0.4457], ["Ga", 0.6392, 0.7301, 0.8084], ["Ga", 0.2515, 0.0467, 0.8427], ["Ga", 0.4392, 0.9196, 0.6561], ["O", 0.3675, 0.3072, 0.6513], ["Ga", 0.3545, 0.3838, 0.7082], ["Ga", 0.4769, 0.4388, 0.8541], ["O", 0.7901, 0.8238, 0.7664], ["O", 0.3685, 0.3804, 0.9859], ["O", 0.0751, 0.9117, 0.6178], ["O", 0.4792, 0.0845, 0.6746], ["Ga", 0.9235, 0.1806, 0.5752], ["O", 0.4157, 0.8578, 0.7101], ["O", 0.7826, 0.6296, 0.8107], ["Ga", 0.1867, 0.1872, 0.5259], ["Ga", 0.909, 0.7478, 0.8026], ["O", 0.3774, 0.3758, 0.4445], ["O", 0.5189, 0.1849, 0.5939], ["O", 0.7043, 0.5008, 0.948], ["O", 0.0442, 0.2668, 0.544], ["O", 0.5185, 0.2389, 0.9447], ["Ga", 0.7017, 0.9968, 0.6493], ["O", 0.4314, 0.5423, 0.6938], ["O", 0.4511, 0.3848, 0.762], ["O", 0.7601, 0.7909, 0.5699], ["O", 0.3147, 0.2205, 0.5615], ["O", 0.5287, 0.373, 0.5343], ["O", 0.9118, 0.4762, 0.894], ["O", 0.8732, 0.8775, 0.9845], ["Ga", 0.5346, 0.6741, 0.9112], ["Ga", 0.5898, 0.4914, 0.6808], ["Ga", 0.9616, 0.3115, 0.9032], ["O", 0.1523, 0.5898, 0.6197], ["Ga", 0.6482, 0.9804, 0.7594], ["O", 0.5156, 0.5601, 0.474], ["O", 0.9558, 0.5638, 0.5421], ["Ga", 0.9286, 0.0331, 0.7677], ["O", 0.1333, 0.6203, 0.4487], ["Ga", 0.058, 0.6968, 0.6547], ["O", 0.1584, 0.0892, 0.6879], ["O", 0.4731, 0.27, 0.846], ["Ga", 0.6889, 0.3484, 0.5256], ["O", 0.3208, 0.4758, 0.829], ["O", 0.0519, 0.4244, 0.7996], ["O", 0.3832, 0.7649, 0.9005], ["O", 0.6462, 0.4602, 0.8532], ["O", 0.0312, 0.1706, 0.7685], ["Ga", 0.2888, 0.6199, 0.9069], ["O", 0.1443, 0.0279, 0.543], ["O", 0.0281, 0.2219, 0.9496], ["O", 0.8506, 0.237, 0.7162], ["O", 0.1124, 0.2894, 0.8779], ["O", 0.4426, 0.5319, 0.9021], ["Ga", 0.6941, 0.496, 0.7885], ["O", 0.217, 0.2114, 0.4715], ["Ga", 0.9942, 0.6302, 0.8977], ["O", 0.9751, 0.8057, 0.5382], ["O", 0.3892, 0.5145, 0.5745], ["O", 0.6907, 0.9328, 0.7038], ["O", 0.2716, 0.1623, 0.8014], ["Ga", 0.5131, 0.553, 0.5315], ["O", 0.5683, 0.7238, 0.9638], ["Ga", 0.0909, 0.5355, 0.7562], ["O", 0.9114, 0.6867, 0.6921], ["O", 0.8253, 0.324, 0.5613], ["O", 0.8788, 0.8734, 0.4416], ["Ga", 0.6913, 0.2352, 0.7455], ["O", 0.7736, 0.3476, 0.7828], ["O", 0.3077, 0.7732, 0.4787], ["Al", 0.9762, 0.9276, 0.8606], ["O", 0.379, 0.8782, 0.9864], ["O", 0.3127, 0.221, 0.7257], ["Ga", 0.3083, 0.6423, 0.6011], ["Al", 0.8495, 0.5361, 0.6965], ["O", 0.8504, 0.0035, 0.8772], ["O", 0.5529, 0.8657, 0.7868], ["O", 0.7025, 0.5358, 0.5479], ["Ga", 0.82, 0.6768, 0.5305], ["O", 0.7195, 0.1624, 0.6416], ["O", 0.555, 0.1351, 0.7644], ["Ga", 0.3793, 0.5411, 0.7764], ["Ga", 0.1607, 0.4239, 0.845], ["Al", 0.9029, 0.864, 0.5926], ["O", 0.1708, 0.7403, 0.6954], ["Ga", 0.9574, 0.4014, 0.5238], ["Ga", 0.1546, 0.1278, 0.919], ["O", 0.0486, 0.6952, 0.7718], ["O", 0.3621, 0.9248, 0.8294], ["O", 0.5675, 0.0361, 0.8852], ["O", 0.5045, 0.7262, 0.5465], ["Ga", 0.0242, 0.0243, 0.6584], ["Ga", 0.4681, 0.1735, 0.8948], ["O", 0.3773, 0.9501, 0.5499], ["O", 0.8572, 0.9273, 0.6449], ["Ga", 0.0667, 0.6704, 0.5686]]}, "structure_after_r2scan": {"lattice_angstrom": [[10.88, 0.0, 0.0], [0.0, 10.88, 0.0], [0.0, 0.0, 31.609]], "sites_fractional": [["Si", 0.9718, 0.9844, 0.4261], ["Si", 0.2744, 0.2686, 0.4309], ["Si", 0.0318, 0.5163, 0.43], ["Si", 0.2305, 0.7297, 0.4348], ["Si", 0.5296, 0.0105, 0.4337], ["Si", 0.7165, 0.2362, 0.4325], ["Si", 0.4671, 0.4878, 0.4311], ["Si", 0.7811, 0.7635, 0.4305], ["Si", 0.1329, 0.3737, 0.3868], ["Si", 0.3812, 0.1194, 0.3907], ["Si", 0.1259, 0.8747, 0.3898], ["Si", 0.3676, 0.6291, 0.3874], ["Si", 0.617, 0.3807, 0.3893], ["Si", 0.8665, 0.1342, 0.3883], ["Si", 0.6311, 0.8702, 0.3891], ["Si", 0.8838, 0.6211, 0.3878], ["Si", 1.0, 0.2517, 0.3452], ["Si", 0.2516, 0.0, 0.3462], ["Si", 0.003, 0.7508, 0.3445], ["Si", 0.2509, 0.501, 0.3432], ["Si", 0.4989, 0.2489, 0.3453], ["Si", 0.7491, 0.0005, 0.3446], ["Si", 0.5004, 0.7507, 0.3455], ["Si", 0.7502, 0.4996, 0.3458], ["Si", 0.125, 0.125, 0.3012], ["Si", 0.375, 0.375, 0.3012], ["Si", 0.125, 0.625, 0.3012], ["Si", 0.375, 0.875, 0.3012], ["Si", 0.625, 0.125, 0.3012], ["Si", 0.875, 0.375, 0.3012], ["Si", 0.625, 0.625, 0.3012], ["Si", 0.875, 0.875, 0.3012], ["Si", 0.0, 0.0, 0.2581], ["Si", 0.25, 0.25, 0.2581], ["Si", 0.0, 0.5, 0.2581], ["Si", 0.25, 0.75, 0.2581], ["Si", 0.5, 0.0, 0.2581], ["Si", 0.75, 0.25, 0.2581], ["Si", 0.5, 0.5, 0.2581], ["Si", 0.75, 0.75, 0.2581], ["Si", 0.125, 0.375, 0.2151], ["Si", 0.375, 0.125, 0.2151], ["Si", 0.125, 0.875, 0.2151], ["Si", 0.375, 0.625, 0.2151], ["Si", 0.625, 0.375, 0.2151], ["Si", 0.875, 0.125, 0.2151], ["Si", 0.625, 0.875, 0.2151], ["Si", 0.875, 0.625, 0.2151], ["Si", 0.0, 0.25, 0.1721], ["Si", 0.25, 0.0, 0.1721], ["Si", 0.0, 0.75, 0.1721], ["Si", 0.25, 0.5, 0.1721], ["Si", 0.5, 0.25, 0.1721], ["Si", 0.75, 0.0, 0.1721], ["Si", 0.5, 0.75, 0.1721], ["Si", 0.75, 0.5, 0.1721], ["Si", 0.125, 0.125, 0.1291], ["Si", 0.375, 0.375, 0.1291], ["Si", 0.125, 0.625, 0.1291], ["Si", 0.375, 0.875, 0.1291], ["Si", 0.625, 0.125, 0.1291], ["Si", 0.875, 0.375, 0.1291], ["Si", 0.625, 0.625, 0.1291], ["Si", 0.875, 0.875, 0.1291], ["Si", 0.0046, 0.997, 0.0856], ["Si", 0.2485, 0.2509, 0.0844], ["Si", 0.9972, 0.5034, 0.0843], ["Si", 0.25, 0.7452, 0.0864], ["Si", 0.4988, 0.0067, 0.0857], ["Si", 0.7496, 0.247, 0.0852], ["Si", 0.5042, 0.4984, 0.0855], ["Si", 0.7478, 0.7489, 0.0856], ["Si", 0.1267, 0.3819, 0.0407], ["Si", 0.3738, 0.1271, 0.0397], ["Si", 0.1198, 0.8602, 0.0425], ["Si", 0.3836, 0.6289, 0.0435], ["Si", 0.6206, 0.3661, 0.0407], ["Si", 0.8807, 0.124, 0.0428], ["Si", 0.6275, 0.883, 0.0446], ["Si", 0.8663, 0.6238, 0.0395], ["Si", 0.9805, 0.272, 0.0003], ["Si", 0.2649, 0.9704, 0.0045], ["Si", 0.9674, 0.7683, 0.9958], ["Si", 0.2735, 0.4941, 0.0006], ["Si", 0.4709, 0.2769, 0.9938], ["Si", 0.7706, 0.9848, 0.0011], ["Si", 0.4853, 0.7815, 0.0023], ["Si", 0.7626, 0.4707, 0.9989], ["O", 0.5821, 0.7762, 0.8634], ["O", 0.9499, 0.183, 0.6313], ["O", 0.3217, 0.7089, 0.7639], ["O", 0.3604, 0.7568, 0.6388], ["Al", 0.4056, 0.8493, 0.5101], ["Ga", 0.9238, 0.3404, 0.7608], ["Al", 0.3854, 0.0966, 0.5774], ["O", 0.5651, 0.9124, 0.6228], ["O", 0.8205, 0.4473, 0.6448], ["O", 0.5397, 0.5944, 0.7958], ["Ga", 0.83, 0.2768, 0.6592], ["Ga", 0.1675, 0.132, 0.7493], ["O", 0.6944, 0.565, 0.7125], ["Ga", 0.7208, 0.0902, 0.9069], ["O", 0.7529, 0.0952, 0.7698], ["O", 0.7448, 0.6984, 0.4748], ["O", 0.7876, 0.2622, 0.9014], ["O", 0.2919, 0.1278, 0.8955], ["Ga", 0.7021, 0.498, 0.6034], ["Ga", 0.4614, 0.8983, 0.8695], ["O", 0.6281, 0.6358, 0.6286], ["O", 0.3043, 0.0274, 0.6228], ["Ga", 0.0922, 0.8401, 0.7422], ["Ga", 0.5394, 0.2374, 0.6525], ["Ga", 0.3286, 0.707, 0.6987], ["O", 0.9273, 0.7277, 0.6086], ["O", 0.7067, 0.0541, 0.9618], ["Ga", 0.2952, 0.1547, 0.6708], ["O", 0.9678, 0.9286, 0.8054], ["O", 0.0905, 0.0232, 0.8765], ["O", 0.7527, 0.3046, 0.4778], ["O", 0.9556, 0.9406, 0.719], ["O", 0.8722, 0.0269, 0.5588], ["O", 0.9448, 0.7706, 0.8643], ["O", 0.5673, 0.4067, 0.6243], ["Ga", 0.3613, 0.8747, 0.7712], ["O", 0.4933, 0.9414, 0.4769], ["O", 0.979, 0.433, 0.4683], ["O", 0.9543, 0.4748, 0.7219], ["O", 0.0068, 0.7121, 0.9503], ["O", 0.8759, 0.3734, 0.9845], ["O", 0.1316, 0.587, 0.8779], ["Ga", 0.4038, 0.2406, 0.7879], ["Ga", 0.2057, 0.9233, 0.584], ["Ga", 0.4177, 0.3502, 0.5856], ["O", 0.5807, 0.3332, 0.7006], ["O", 0.1782, 0.0213, 0.9669], ["Ga", 0.73, 0.4254, 0.9056], ["O", 0.2215, 0.5687, 0.9602], ["Ga", 0.8109, 0.8294, 0.7137], ["Ga", 0.5846, 0.7638, 0.5929], ["O", 0.2299, 0.4991, 0.7391], ["O", 0.2, 0.7609, 0.5628], ["Ga", 0.9894, 0.9686, 0.5188], ["O", 0.0142, 0.0472, 0.4707], ["O", 0.2023, 0.9565, 0.7604], ["O", 0.6242, 0.1237, 0.4465], ["Ga", 0.6296, 0.7427, 0.8054], ["Ga", 0.232, 0.0588, 0.8449], ["Ga", 0.422, 0.9277, 0.6566], ["O", 0.3516, 0.3134, 0.6524], ["Ga", 0.3424, 0.3934, 0.7094], ["Ga", 0.4518, 0.4397, 0.8602], ["O", 0.7694, 0.8145, 0.7711], ["O", 0.3649, 0.3817, 0.9854], ["O", 0.0843, 0.9022, 0.6286], ["O", 0.4612, 0.0917, 0.6771], ["Ga", 0.9069, 0.1861, 0.5738], ["O", 0.3956, 0.865, 0.71], ["O", 0.7716, 0.6345, 0.8194], ["Ga", 0.1708, 0.1909, 0.5263], ["Ga", 0.8969, 0.7491, 0.8069], ["O", 0.3717, 0.3773, 0.4445], ["O", 0.5022, 0.1913, 0.5954], ["O", 0.6943, 0.5042, 0.9539], ["O", 0.027, 0.2715, 0.5426], ["O", 0.516, 0.2452, 0.945], ["Ga", 0.6891, 0.0022, 0.6502], ["O", 0.4136, 0.5521, 0.6924], ["O", 0.4326, 0.3934, 0.7639], ["O", 0.7308, 0.7961, 0.5649], ["O", 0.2967, 0.2282, 0.5628], ["O", 0.511, 0.3769, 0.5346], ["O", 0.8959, 0.4842, 0.8966], ["O", 0.871, 0.8812, 0.9851], ["Ga", 0.5172, 0.6872, 0.91], ["Ga", 0.5732, 0.5097, 0.6778], ["Ga", 0.9529, 0.3194, 0.9044], ["O", 0.1304, 0.6091, 0.6191], ["Ga", 0.6182, 0.0009, 0.757], ["O", 0.5061, 0.5612, 0.4737], ["O", 0.9351, 0.569, 0.541], ["Ga", 0.9093, 0.0452, 0.7687], ["O", 0.1271, 0.6236, 0.448], ["Ga", 0.0452, 0.734, 0.6515], ["O", 0.1356, 0.1015, 0.6883], ["O", 0.452, 0.2741, 0.8483], ["Ga", 0.6711, 0.3569, 0.5238], ["O", 0.3057, 0.4834, 0.8305], ["O", 0.0341, 0.4421, 0.7977], ["O", 0.3648, 0.7757, 0.9008], ["O", 0.6252, 0.4571, 0.8613], ["O", 0.0101, 0.1834, 0.7677], ["Ga", 0.2697, 0.6316, 0.91], ["O", 0.1232, 0.0356, 0.5488], ["O", 0.0244, 0.2262, 0.95], ["O", 0.8302, 0.2615, 0.7159], ["O", 0.0949, 0.306, 0.8748], ["O", 0.4242, 0.5441, 0.9043], ["Ga", 0.6822, 0.4973, 0.8063], ["O", 0.2173, 0.2102, 0.4731], ["Ga", 0.9793, 0.6375, 0.9005], ["O", 0.9536, 0.8132, 0.5368], ["O", 0.3688, 0.5207, 0.5743], ["O", 0.6777, 0.9347, 0.7044], ["O", 0.2517, 0.1701, 0.8023], ["Ga", 0.4907, 0.5573, 0.5305], ["O", 0.5634, 0.7343, 0.9614], ["Ga", 0.0775, 0.5506, 0.7531], ["O", 0.8995, 0.7028, 0.6899], ["O", 0.8064, 0.3281, 0.5603], ["O", 0.8761, 0.8765, 0.4425], ["Ga", 0.6719, 0.2571, 0.7449], ["O", 0.7566, 0.3624, 0.7838], ["O", 0.2954, 0.7805, 0.4773], ["Al", 0.9575, 0.9371, 0.8619], ["O", 0.3755, 0.8779, 0.9875], ["O", 0.2929, 0.2305, 0.7267], ["Ga", 0.2876, 0.6514, 0.5997], ["Al", 0.8392, 0.5495, 0.6913], ["O", 0.8274, 0.0109, 0.8755], ["O", 0.5345, 0.8793, 0.7849], ["O", 0.6835, 0.5384, 0.5454], ["Ga", 0.7975, 0.6772, 0.5276], ["O", 0.7003, 0.1695, 0.646], ["O", 0.5359, 0.1539, 0.7649], ["Ga", 0.3695, 0.5503, 0.779], ["Ga", 0.1404, 0.4406, 0.8441], ["Al", 0.8649, 0.8693, 0.5869], ["O", 0.1528, 0.74, 0.6985], ["Ga", 0.9392, 0.4057, 0.5221], ["Ga", 0.1416, 0.1195, 0.9243], ["O", 0.0315, 0.7055, 0.773], ["O", 0.3428, 0.9371, 0.8299], ["O", 0.5504, 0.0415, 0.8866], ["O", 0.4804, 0.7317, 0.5455], ["Ga", 0.0042, 0.0276, 0.6583], ["Ga", 0.4521, 0.177, 0.8977], ["O", 0.3612, 0.9579, 0.5501], ["O", 0.8444, 0.9433, 0.6389], ["Ga", 0.0431, 0.6794, 0.5678]]}, "definitions": "The barrier for holes is the channel's valence edge less the insulator's, and that for electrons is the insulator's conduction edge less the channel's. By our own rule, the glass's valence edge passes over one filled level for every 20 anions, which in oxides usually puts it 0.2 to 0.7 eV under the highest, and with nitrogen can put it further. Its conduction edge passes over up to as many empty levels that are spread over fewer than ten atoms.", "notes_on_the_results": {"why_null": "Most of this design's stacks have no gap, so charge can cross their interfaces and pin the line-up. The mean barriers are left null, as are those of each stack with no gap."}, "run_times": ["r²SCAN and HSE06 on the channel's crystal in our DFT code (8 atoms): 26 s on 16 vCPUs (Intel Xeon).", "melt, quench and vibrations of the glass with PET-MAD, 6 runs (125 atoms): 2,692 to 2,818 s each on 4 vCPUs (AMD EPYC).", "r²SCAN relaxation of the glass in our DFT code, 6 runs (125 atoms): 127 to 565 s each on 16 vCPUs (AMD EPYC, Intel Xeon).", "levels of the glass in our DFT code, once with HSE06 and twice with dielectric-dependent PBE0, 6 runs (125 atoms): 370 to 1,237 s each on 16 vCPUs (AMD EPYC, Intel Xeon).", "melt and quench of the insulator on the channel with PET-MAD, 10 runs (239 atoms): 941 to 1,585 s each on 16 vCPUs (AMD EPYC).", "r²SCAN relaxation of the stack in our DFT code, 10 runs (239 atoms): 124 to 286 s each on 16 vCPUs (AMD EPYC, Intel Xeon)."]}